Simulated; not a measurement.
{"film": "amorphous In–Zn oxide (In:Zn = 5:1)", "defect": "one H in an oxygen vacancy", "method": "Plane-wave PAW DFT in VASP 6.6.1, with the potentials In_d, Ga_d_GW, Zn, O and H, at 450 eV, in a periodic amorphous cell of about 72 metal atoms, made self-consistent at the one k-point (¼, ¼, ¼). Each run begins with a rough one in PBEsol, which in a charged cell gives a BRMIX warning, as it starts from neutral atoms. Every run is a single point at a structure that r²SCAN relaxed in our DFT code, in a cell that a learned potential had quenched. A defect's structure is a minimum from a search about one site. It needn't be the lowest there, nor its charge the stable one. The cell has one defect for about 100 O, and a uniform background cancels any charge. Its O are matched to the perfect film's by the least movement, which also names any vacant site, and a distance from the defect is from the nearest of that site and its H. r²SCAN and LAK are meta-GGAs, and HSE06 is a screened hybrid. A shift is a core electron's binding energy, as XPS sees it, less its element's mean in the perfect cell. An initial-state shift has no hole, and is that of the depth of r²SCAN's 1s level, for the metals too. A shift with the hole comes from the cost in total energy of taking an electron from one atom's O 1s, In 3d, Ga 2p or Zn 2p shell and out of the cell, while the valence electrons relax, without spin, and the atoms and the other core electrons are held. That cost less the 1s level's depth is set against its mean over eight O, or two atoms of that metal, drawn at random from the perfect cell, and the difference is added to the initial-state shift. A defect's cell is aligned with the perfect one on the levels of the half of the atoms that lie furthest from the defect. The atoms described are any hydroxyl's O, the nearest metal to any H on metal and, where electrons are trapped, the nearby metal or pair of metals whose spheres gain most s electrons in r²SCAN. Beside an H, those must also match the metals that hold the electrons in our DFT code. If that leaves no O or no metal, the most changed one is added, which is that within 4 Å whose 1s level the defect moves most, up or down. In, Ga and Zn count as bonded to O within 2.65, 2.35 and 2.5 Å, and to H within 2.45, 2.2 and 2.25, and H to O within 1.3.", "film's_making": "The film is modelled by 7 cubic, periodic and stoichiometric cells of 174 atoms, with no surface and no hydrogen of their own. A learned potential cooled each from a melt, at 30 K/ps from 1,900 to 700 K, at no pressure. Most compositions were cooled more slowly, but those like this one then tend to crystallise. 1 more of this film's cells was dropped for beginning to crystallise. r²SCAN relaxed the cells to zero pressure, though a cube keeps a shear stress of about 1 GPa, and aged them: it put a vacancy (neutral, and +2) or a proton at each O, or a hydride beside each metal atom, relaxed, undid that and relaxed again, and kept any form that was over 0.04 eV lower with no O–O or metal–metal bond. A wider search can still find lower ones. A sputtered or ALD film isn't made so, and its structure may differ.", "known_errors": "An initial-state shift can have the wrong sign beside a defect: in our first 450 or so defects, r²SCAN's hole added 0.4 to 1.0 eV at a hydroxyl, and took 0.3 to 1.0 eV from a metal with trapped electrons, 0.2 ± 0.1 from a hydride's metal and 0.1 ± 0.2 from an O beside a vacancy. Beside a charged defect that was alone, with no free carriers, the shifts would be roughly 0.2 eV higher for each positive charge and lower for each negative one, which can be 100% of them, and that isn't added. The few drawn atoms leave the zero of the shifts with a hole unsure by about 0.04 eV, or 8% of a shift of 0.5 eV. In five defects' cells, a cutoff of 600 eV or four k-points moved r²SCAN's shifts by at most 0.01 eV, or 2% of their mean size. Between gases, such shifts were within about 5% of those of PySCF with all electrons, though each metal had only two or three gases. No larger cell was tried, and no second code has repeated a film.", "lab_check": "Against hydroxyls' measured O 1s shifts in eight crystalline hydroxides and oxyhydroxides, r²SCAN's were 14% (0.16 eV) off on average, mostly too small, which passes our bar of 25%. LAK's and HSE06's were 12% off. In amorphous InGaZnO₄, ZnGa₂O₄ and ZnAl₂O₄, seven separations of O 1s from a metal's line, less the same in that metal's own oxide, were 92% (0.23 eV) off in r²SCAN, which misses that bar, though the sources themselves scatter by 0.1 to 0.3 eV. The shifts of metal–metal bonds in GaSe and InSe had the right sign and were 33% too small, but are too few for a test. No shift at a vacancy or a hydride was checked.", "series": "XPS shifts: single H atoms in oxygen vacancies in amorphous In–Zn oxide (In:Zn = 5:1)", "cell": {"name": "cell 7, site 101", "atoms_with_no_defect": "In60 Zn12 O102", "side_Å": 13.26, "film's_density_g/cm³": 6.63}, "charge": "+1", "hydrogen_is": "H on metal", "metals_about_the_vacant_site_in_the_perfect_film": "In3", "atoms_within_4_Å_of_the_defect_or_described_below,_by_their_numbers_in_this_cell,_xyz_in_Å": "the vacant site: -0.33 0.63 0.14; H 173: 0.00 0.00 0.00; In 37: -1.64 -0.40 -0.83; In 32: 0.92 -0.11 1.70; In 22: -0.18 2.60 0.11; O 92: -1.97 1.72 -0.32; O 134: 1.26 1.93 1.61; O 86: 2.02 -1.54 0.74; O 95: -0.60 -2.21 -1.66; In 21: 1.42 -2.22 -1.03; O 123: 0.25 2.40 -2.10; O 100: -2.26 -2.04 0.65; O 115: -0.23 -1.28 2.89; O 153: 2.10 -0.76 -2.39; Zn 71: 1.71 1.29 -2.63; O 84: -1.90 0.15 -2.89; O 160: -3.79 -0.08 -0.77; O 91: -0.62 3.89 1.80; Zn 60: -1.43 -3.51 -0.31; O 93: 1.35 4.08 -0.22; In 42: -3.27 1.84 -2.16", "about_this_form": ["A wider search in r²SCAN has since found a lower form at this site and charge.", "The perfect film here is a lower form of the cell, to which the search for this defect led, though the drawn atoms are the first form's."], "atoms": [{"line": "O 1s of atom 160", "is": "the most changed O within 4 Å", "neighbours_(and_how_many_O_each_metal_has)": "In at 2.12 Å (6 O), In at 2.17 Å (5 O), In at 2.17 Å (5 O), In at 2.43 Å (6 O)", "from_the_defect_Å": 3.64, "in_the_perfect_film": "In at 2.12 Å (5 O), In at 2.16 Å (5 O), In at 2.17 Å (5 O), In at 2.40 Å (6 O)", "moved_from_there_Å": 0.24, "initial-state_shift_in_r²SCAN_eV": -0.23, "of_which_the_change_from_the_perfect_film_eV": -0.49, "shift_with_the_hole_eV": {"r²SCAN": -0.3, "LAK": -0.3, "HSE06": -0.3}}, {"line": "In 3d of atom 37", "is": "the nearest metal to an H on metal", "neighbours": "O at 2.15, 2.17, 2.21, 2.25 and 2.30 Å; H at 1.88 Å; nearest metal In at 3.07 Å", "from_the_defect_Å": 1.88, "in_the_perfect_film": "O at 2.04, 2.11, 2.16, 2.17 and 2.22 Å; nearest metal Zn at 3.10 Å", "moved_from_there_Å": 0.16, "initial-state_shift_in_r²SCAN_eV": 0.37, "of_which_the_change_from_the_perfect_film_eV": -0.01, "shift_with_the_hole_eV": {"r²SCAN": 0.18, "LAK": 0.17, "HSE06": 0.18}}], "other_atoms_within_4_Å": {"columns": "the atom (and its neighbours), its distance from the defect in Å, its initial-state shift in r²SCAN, and the change in that from the perfect film, in eV", "rows": ["In 32 (4 O and 1 H, was 5 O) 1.94 -0.09 0.28", "In 22 (5 O) 1.98 0.25 -0.04", "O 92 (In3, was In4) 2.02 -0.31 -0.37", "O 134 (In4) 2.52 0.31 0.39", "O 86 (In3) 2.65 -0.47 -0.04", "O 95 (In3Zn) 2.83 0.52 -0.24", "In 21 (5 O) 2.83 0.23 -0.03", "O 123 (In3Zn) 2.91 0.08 -0.17", "O 100 (In3Zn) 3.11 0.37 -0.08", "O 115 (In3) 3.16 -0.42 0.07", "O 153 (In2Zn2) 3.28 0.14 0.04", "Zn 71 (4 O) 3.39 -0.08 -0.17", "O 84 (In4) 3.45 0.00 -0.24", "O 91 (In3Zn) 3.67 -0.14 -0.21", "Zn 60 (4 O) 3.80 0.19 -0.11", "O 93 (In3Zn) 3.85 -0.04 -0.09", "In 42 (6 O) 3.92 -0.27 -0.31"]}, "initial-state_shifts_in_r²SCAN_of_the_cell's_101_O": {"mean_change_from_the_perfect_film_of_the_12_within_4_Å_eV": -0.12, "greatest_eV": {"here": 0.72, "at_the_same_sites_in_the_perfect_film": 0.8}, "number_over_+0.8_eV": {"here": 0, "at_the_same_sites_in_the_perfect_film": 0}}, "rough_addition_to_the_shifts_beside_the_defect_if_it_were_alone,_with_no_background_or_free_carriers,_as_a_point_charge_in_the_film's_calculated_static_permittivity_eV": 0.16, "mean_seconds_for_one_hole_on_16_vCPUs,_with_the_last_two_starting_from_r²SCAN's_orbitals": {"the start in PBEsol": 272, "r²SCAN": 418, "LAK": 514, "HSE06": 2286}, "run_times": ["r²SCAN ground state, with core levels and field gradients, in VASP, 2 runs (174 atoms): 430 to 470 s each on 16 vCPUs (AMD EPYC, Intel Xeon).", "single points with a core hole in r²SCAN, then LAK, then HSE06, in VASP, 2 runs (174 atoms): 3,267 to 3,713 s each on 16 vCPUs (Intel Xeon).", "LAK ground state, with core levels and field gradients, in VASP (174 atoms): 855 s on 16 vCPUs (AMD EPYC).", "HSE06 ground state, with core levels and field gradients, in VASP (174 atoms): 1,783 s on 16 vCPUs (Intel Xeon)."]}